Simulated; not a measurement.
{"material": "TiC on GaP(001)", "family": "semiconductors under one contact", "design": {"semiconductor": "GaP", "face": "(001)", "contact": "TiC"}, "name": "TiC on GaP(001)", "semiconductor": "GaP", "semiconductor_face": "(001)", "contact": "TiC", "contact_structure": "rock salt", "contact_space_group": "Fm-3m", "spin": "none, so any magnetic order is left out", "terminating_element": null, "segregated_element": null, "method": "Periodic cells of alternating semiconductor and contact, each with two interfaces and its own orientation of the contact, which takes the strain. The learned potential PET-MAD chose each cell's endings and arrangement. Our DFT code then relaxed all but the semiconductor's middle in r²SCAN (PAW, 480 eV). A barrier joins r²SCAN's Fermi level to the bulk's HSE06 band edges through the electrostatic potential in that middle, with spin–orbit coupling in the valence edge. It and the interface energy are means of the cell's two interfaces. The interface energy is against the bulk semiconductor and the strained contact, whose strain energy is the learned potential's, at the chemical potentials given, which are in the middle of any range that is left free, and against the pure element for any added atoms. That with no reservoir has each cell at the potentials that favour it least, of those that the two crystals allow. A relaxation has settled once its forces are under 0.12 eV/Å and the next step promises under 0.03 eV, or once they are under 0.35 eV/Å and two steps have gained under 0.03 eV.", "check_against_measurements": {"summary": "The calculated electron barriers were compared with 84 published values, for cleanly laid metals and a few silicides on 16 semiconductors, and their difference between two semiconductors under one contact was 0.42 eV off (root mean square), or 0.38 eV without two partly finished cases. Diamond, SiC, GaN and ZnO were then set aside, as their barriers had been 0.6 to 1.2 eV off in separate checks of changing the contact, and on the other eleven it was 0.30 eV off, against 0.58 eV for predicting none, with barriers that were 0.16 eV too low on average, and nearly 0.4 eV on ZnS, ZnTe and CdTe. The difference between two contacts on one III–V crystal was worse than predicting none, and so was that between two nitrides or other such compounds on Si or Ge. On Ge, counting a later comparison, six of the seven contacts that were calculated under 0.35 eV measure 0.49 to 0.60. The ordered alloys, InAs, GaSb, AlSb, AlP, BP, BAs, BeTe, CdSe, the polar faces of CdS, compound contacts on any of these but Si and Ge, hole barriers, interface energies and the effect of changing the face are unchecked.", "properties": {"electron barrier": {"bar": "missed, with an error in a change of 0.42 eV, against a bar of 0.40 and 1.50 for predicting no change, once two partly finished cases are counted", "least_change_taken_as_resolved": "0.45 eV"}}, "failed": {"a barrier's change between two contacts on one III–V crystal": "an error in a change of 0.22 eV, against a bar of 0.40 and 0.17 for predicting no change", "a barrier's change between two nitrides or other such compounds on Si or Ge": "an error in a change of 0.36 eV, against a bar of 0.40 and 0.26 for predicting no change"}}, "notes": ["with one cell, the barrier is that of the arrangement found, and another search could give a different one", "every interface is clean and at 0 K; the search lets the outer 3 to 4 Å of each crystal mix, which for a reactive metal can take up most or all of the contact, as that may be only 11 Å thick", "the search is short and can miss the lowest arrangement, and the barriers have no image lowering or band bending", "the k-mesh is shifted to leave out the zone's centre, so states at a band's very edge aren't sampled; a negative barrier means that the Fermi level lies in the band, and its size is rough", "VASP supplied the band edges' small steps from the k-mesh to the true extrema, and the spin–orbit shift"], "caution": "Some of these results are doubtful; see the notes after them.", "electron_barrier_eV": 0.96, "hole_barrier_eV": 1.27, "hse06_band_gap_eV": 2.23, "interface_energy_J_per_m2": 0.42, "interface_energy_with_no_reservoir_J_per_m2": 1.72, "values_are": "means over the cells", "cells_without_a_result": 0, "barrier_standard_error_eV": 0.14, "barrier_standard_error_is": "from the 0.14 eV by which such a contact's cells usually scatter", "chemical_potentials_against_the_elements_eV": {"Ga": -0.53, "P": -0.53, "Ti": -1.04, "C": -1.04}, "cells": [{"contact_face": "(111)", "contact_strains_percent": [2.8, -1.1], "area_angstrom2": 74.3, "formula": "C45Ga40P45Ti54", "electron_barrier_eV": 0.96, "hole_barrier_eV": 1.27, "interface_energy_J_per_m2": 0.42, "k_mesh": [6, 2, 1], "largest_force_eV_per_angstrom": 0.096, "relaxation_settled": true, "thickest_mixed_layer_angstrom": 0.0, "contact_atoms": 99, "contact_atoms_over_3.6_angstrom_from_the_semiconductors": 63, "structure_from_the_learned_potential": {"lattice_angstrom": [[3.854, 3.854, 0.0], [-11.561, 7.707, 0.0], [-5.921, 3.064, 37.849]], "species": ["Ti", "Ti", "Ti", "Ti", "Ti", "Ti", "Ti", "Ti", "Ti", "C", "C", "C", "C", "C", "C", "C", "C", "C", "Ti", "Ti", "Ti", "Ti", "Ti", "Ti", "Ti", "Ti", "Ti", "P", "P", "P", "P", "P", "Ga", "Ga", "Ga", "Ga", "Ga", "P", "P", "P", "P", "P", "Ga", "Ga", "Ga", "Ga", "Ga", "P", "P", "P", "P", "P", "Ga", "Ga", "Ga", "Ga", "Ga", "P", "P", "P", "P", "P", "Ga", "Ga", "Ga", "Ga", "Ga", "P", "P", "P", "P", "P", "Ga", "Ga", "Ga", "Ga", "Ga", "P", "P", "P", "P", "P", "Ga", "Ga", "Ga", "Ga", "Ga", "P", "P", "P", "P", "P", "Ga", "Ga", "Ga", "Ga", "Ga", "P", "P", "P", "P", "P", "Ga", "Ga", "Ga", "Ga", "Ga", "P", "P", "P", "P", "P", "Ti", "Ti", "Ti", "Ti", "Ti", "Ti", "Ti", "Ti", "Ti", "C", "C", "C", "C", "C", "C", "C", "C", "C", "Ti", "Ti", "Ti", "Ti", "Ti", "Ti", "Ti", "Ti", "Ti", "C", "C", "C", "C", "C", "C", "C", "C", "C", "Ti", "Ti", "Ti", "Ti", "Ti", "Ti", "Ti", "Ti", "Ti", "C", "C", "C", "C", "C", "C", "C", "C", "C", "Ti", "Ti", "Ti", "Ti", "Ti", "Ti", "Ti", "Ti", "Ti", "C", "C", "C", "C", "C", "C", "C", "C", "C"], "cartesian_positions_angstrom": [[-4.908, 6.352, -14.549], [-1.92, 7.194, -14.548], [-7.042, 8.492, -14.543], [2.361, 2.925, -14.533], [-10.056, 7.624, -14.536], [-2.762, 4.198, -14.54], [-7.907, 5.494, -14.535], [0.234, 5.068, -14.528], [-0.622, 2.066, -14.519], [-7.476, 10.172, -13.251], [-3.214, 5.913, -13.249], [-4.043, 2.896, -13.195], [1.068, 1.644, -13.172], [-6.194, 5.06, -13.158], [-8.341, 7.196, -13.157], [1.955, 4.626, -13.107], [-1.076, 3.796, -13.111], [-5.344, 8.065, -13.108], [-8.747, 8.95, -12.192], [-4.441, 4.639, -12.2], [-0.158, 0.313, -12.102], [-6.664, 6.746, -12.13], [-1.505, 5.543, -12.122], [-3.643, 7.63, -12.093], [-2.347, 2.446, -12.076], [0.588, 3.379, -12.062], [-5.773, 9.773, -12.07], [-7.743, 5.582, -10.248], [-7.674, 9.893, -10.232], [-3.828, 5.903, -10.232], [0.069, 5.433, -10.22], [-0.09, 1.892, -10.211], [1.913, 1.96, -8.877], [-5.773, 5.779, -8.868], [-1.916, 5.753, -8.855], [-5.778, 9.652, -8.825], [-1.926, 1.912, -8.769], [-5.755, 3.844, -7.521], [-9.607, 7.736, -7.51], [-5.805, 7.705, -7.505], [1.928, 3.835, -7.458], [-1.953, 3.855, -7.472], [-7.686, 11.562, -6.13], [-3.852, 7.705, -6.151], [-7.705, 7.713, -6.119], [-0.011, 3.851, -6.119], [-3.865, 3.858, -6.114], [0.0, 1.927, -4.769], [-7.708, 5.781, -4.769], [-7.708, 9.634, -4.769], [0.0, 5.781, -4.769], [-3.854, 5.781, -4.769], [-5.781, 9.634, -3.406], [-1.927, 5.781, -3.406], [-5.781, 5.781, -3.406], [1.927, 1.927, -3.406], [-1.927, 1.927, -3.406], [-9.634, 7.708, -2.044], [-1.927, 7.708, -2.044], [-5.781, 7.708, -2.044], [1.927, 3.854, -2.044], [-1.927, 3.854, -2.044], [-3.854, 7.708, -0.681], [0.0, 3.854, -0.681], [-3.854, 3.854, -0.681], [-7.708, 7.708, -0.681], [3.854, 3.854, -0.681], [-7.708, 5.781, 0.681], [0.0, 5.781, 0.681], [-3.854, 5.781, 0.681], [-7.708, 9.634, 0.681], [0.0, 1.927, 0.681], [-1.927, 5.781, 2.044], [-9.634, 9.634, 2.044], [-1.927, 1.927, 2.044], [-5.781, 5.781, 2.044], [-5.781, 9.634, 2.044], [-1.927, 7.708, 3.406], [1.927, 3.854, 3.406], [-1.927, 3.854, 3.406], [-5.781, 7.708, 3.406], [-9.634, 7.708, 3.406], [0.0, 3.854, 4.769], [-7.708, 7.708, 4.769], [3.854, 3.854, 4.769], [-3.854, 3.854, 4.769], [-3.854, 7.708, 4.769], [-0.017, 5.783, 6.137], [-7.7, 9.634, 6.13], [0.001, 1.931, 6.13], [-3.845, 5.78, 6.147], [-7.714, 5.772, 6.129], [-1.936, 1.942, 7.471], [-5.789, 5.778, 7.481], [1.935, 1.94, 7.482], [-5.779, 9.612, 7.499], [-1.925, 5.779, 7.534], [-9.618, 7.707, 8.819], [1.924, 3.882, 8.832], [-5.783, 3.882, 8.873], [-5.815, 7.678, 8.874], [-1.919, 3.824, 8.889], [-11.548, 7.71, 10.131], [-3.877, 7.703, 10.189], [0.03, 3.843, 10.221], [-3.854, 3.848, 10.233], [-7.745, 7.724, 10.243], [-7.671, 9.727, 11.574], [0.362, 1.856, 11.584], [-0.127, 5.756, 11.595], [-7.963, 5.744, 11.597], [-3.653, 5.816, 11.612], [-9.159, 9.042, 13.421], [-3.995, 7.694, 13.432], [-0.52, 0.417, 13.435], [-1.851, 5.566, 13.452], [-6.094, 9.788, 13.461], [0.234, 3.426, 13.482], [-4.82, 4.734, 13.49], [-7.028, 6.815, 13.556], [-2.715, 2.508, 13.562], [-2.286, 7.266, 14.471], [-10.408, 7.675, 14.469], [1.984, 2.999, 14.474], [-3.136, 4.261, 14.52], [-5.271, 6.409, 14.521], [-7.427, 8.561, 14.535], [-0.971, 2.11, 14.557], [-0.134, 5.134, 14.611], [-8.248, 5.542, 14.616], [-7.847, 10.25, 15.879], [0.712, 1.687, 15.889], [-3.569, 5.975, 15.896], [-8.707, 7.268, 15.894], [-5.698, 8.124, 15.898], [1.582, 4.682, 15.901], [-6.566, 5.109, 15.906], [-1.415, 3.842, 15.907], [-4.427, 2.976, 15.909], [-9.123, 8.981, 17.086], [-6.134, 9.834, 17.092], [0.298, 3.402, 17.096], [-0.554, 0.41, 17.088], [-1.85, 5.552, 17.098], [-2.705, 2.552, 17.1], [-3.986, 7.688, 17.098], [-4.839, 4.698, 17.098], [-6.986, 6.833, 17.098], [-0.991, 2.124, 18.362], [2.01, 2.98, 18.356], [-3.131, 4.265, 18.363], [-0.131, 5.122, 18.366], [-5.274, 6.407, 18.364], [-2.276, 7.263, 18.366], [-7.411, 8.546, 18.359], [-8.27, 5.552, 18.365], [-10.41, 7.69, 18.355], [0.726, 1.696, 19.603], [-7.838, 10.26, 19.603], [-1.416, 3.838, 19.607], [1.582, 4.694, 19.605], [-3.558, 5.979, 19.61], [-4.415, 2.982, 19.61], [-5.698, 8.12, 19.608], [-6.556, 5.122, 19.61], [-8.695, 7.263, 19.605], [-2.699, 2.558, 20.849], [0.3, 3.412, 20.845], [-4.839, 4.697, 20.852], [-1.846, 5.554, 20.848], [-6.979, 6.837, 20.853], [-3.983, 7.695, 20.853], [-9.121, 8.977, 20.841], [-6.124, 9.836, 20.846], [-0.556, 0.414, 20.844], [-0.992, 2.12, 22.116], [2.009, 2.985, 22.114], [-3.127, 4.269, 22.117], [-0.127, 5.121, 22.116], [-5.275, 6.406, 22.127], [-2.274, 7.271, 22.123], [-7.403, 8.546, 22.115], [-8.265, 5.544, 22.124], [-10.405, 7.695, 22.113]]}, "structure_relaxed_in_r2scan": {"lattice_angstrom": [[3.854, 3.854, 0.0], [-11.561, 7.707, 0.0], [-5.913, 3.065, 37.77]], "species": ["Ti", "Ti", "Ti", "Ti", "Ti", "Ti", "Ti", "Ti", "Ti", "C", "C", "C", "C", "C", "C", "C", "C", "C", "Ti", "Ti", "Ti", "Ti", "Ti", "Ti", "Ti", "Ti", "Ti", "P", "P", "P", "P", "P", "Ga", "Ga", "Ga", "Ga", "Ga", "P", "P", "P", "P", "P", "Ga", "Ga", "Ga", "Ga", "Ga", "P", "P", "P", "P", "P", "Ga", "Ga", "Ga", "Ga", "Ga", "P", "P", "P", "P", "P", "Ga", "Ga", "Ga", "Ga", "Ga", "P", "P", "P", "P", "P", "Ga", "Ga", "Ga", "Ga", "Ga", "P", "P", "P", "P", "P", "Ga", "Ga", "Ga", "Ga", "Ga", "P", "P", "P", "P", "P", "Ga", "Ga", "Ga", "Ga", "Ga", "P", "P", "P", "P", "P", "Ga", "Ga", "Ga", "Ga", "Ga", "P", "P", "P", "P", "P", "Ti", "Ti", "Ti", "Ti", "Ti", "Ti", "Ti", "Ti", "Ti", "C", "C", "C", "C", "C", "C", "C", "C", "C", "Ti", "Ti", "Ti", "Ti", "Ti", "Ti", "Ti", "Ti", "Ti", "C", "C", "C", "C", "C", "C", "C", "C", "C", "Ti", "Ti", "Ti", "Ti", "Ti", "Ti", "Ti", "Ti", "Ti", "C", "C", "C", "C", "C", "C", "C", "C", "C", "Ti", "Ti", "Ti", "Ti", "Ti", "Ti", "Ti", "Ti", "Ti", "C", "C", "C", "C", "C", "C", "C", "C", "C"], "cartesian_positions_angstrom": [[-4.919, 6.344, -14.545], [-1.929, 7.195, -14.537], [-7.063, 8.496, -14.542], [2.357, 2.916, -14.535], [-10.065, 7.63, -14.531], [-2.787, 4.209, -14.545], [-7.924, 5.487, -14.534], [0.212, 5.062, -14.533], [-0.639, 2.058, -14.525], [-7.5, 10.167, -13.24], [-3.234, 5.898, -13.232], [-4.072, 2.895, -13.206], [1.057, 1.638, -13.172], [-6.205, 5.075, -13.154], [-8.344, 7.203, -13.161], [1.943, 4.649, -13.097], [-1.074, 3.796, -13.099], [-5.347, 8.079, -13.088], [-8.756, 8.954, -12.17], [-4.452, 4.625, -12.175], [-0.158, 0.314, -12.104], [-6.673, 6.745, -12.137], [-1.536, 5.55, -12.114], [-3.633, 7.63, -12.096], [-2.384, 2.464, -12.108], [0.596, 3.359, -12.086], [-5.792, 9.802, -12.081], [-7.75, 5.619, -10.241], [-7.651, 9.928, -10.227], [-3.804, 5.914, -10.228], [0.072, 5.474, -10.223], [-0.087, 1.91, -10.199], [1.931, 1.934, -8.907], [-5.766, 5.765, -8.89], [-1.89, 5.762, -8.869], [-5.779, 9.645, -8.824], [-1.935, 1.916, -8.777], [-5.751, 3.847, -7.516], [-9.609, 7.729, -7.503], [-5.798, 7.694, -7.508], [1.93, 3.824, -7.474], [-1.944, 3.862, -7.474], [-7.691, 11.558, -6.137], [-3.848, 7.703, -6.157], [-7.704, 7.711, -6.126], [-0.004, 3.85, -6.127], [-3.86, 3.859, -6.119], [0.0, 1.927, -4.769], [-7.708, 5.781, -4.769], [-7.708, 9.634, -4.769], [0.0, 5.781, -4.769], [-3.854, 5.781, -4.769], [-5.781, 9.634, -3.406], [-1.927, 5.781, -3.406], [-5.781, 5.781, -3.406], [1.927, 1.927, -3.406], [-1.927, 1.927, -3.406], [-9.634, 7.708, -2.044], [-1.927, 7.708, -2.044], [-5.781, 7.708, -2.044], [1.927, 3.854, -2.044], [-1.927, 3.854, -2.044], [-3.854, 7.708, -0.681], [0.0, 3.854, -0.681], [-3.854, 3.854, -0.681], [-7.708, 7.708, -0.681], [3.854, 3.854, -0.681], [-7.708, 5.781, 0.681], [0.0, 5.781, 0.681], [-3.854, 5.781, 0.681], [-7.708, 9.634, 0.681], [0.0, 1.927, 0.681], [-1.927, 5.781, 2.044], [-9.634, 9.634, 2.044], [-1.927, 1.927, 2.044], [-5.781, 5.781, 2.044], [-5.781, 9.634, 2.044], [-1.927, 7.708, 3.406], [1.927, 3.854, 3.406], [-1.927, 3.854, 3.406], [-5.781, 7.708, 3.406], [-9.634, 7.708, 3.406], [0.0, 3.854, 4.769], [-7.708, 7.708, 4.769], [3.854, 3.854, 4.769], [-3.854, 3.854, 4.769], [-3.854, 7.708, 4.769], [-0.013, 5.781, 6.134], [-7.699, 9.634, 6.132], [0.003, 1.927, 6.132], [-3.845, 5.78, 6.146], [-7.713, 5.773, 6.129], [-1.936, 1.933, 7.48], [-5.787, 5.772, 7.49], [1.936, 1.93, 7.492], [-5.776, 9.614, 7.509], [-1.922, 5.774, 7.537], [-9.605, 7.704, 8.844], [1.918, 3.871, 8.842], [-5.77, 3.872, 8.885], [-5.805, 7.676, 8.875], [-1.92, 3.821, 8.89], [-11.552, 7.712, 10.149], [-3.869, 7.703, 10.202], [0.019, 3.815, 10.244], [-3.839, 3.836, 10.266], [-7.718, 7.702, 10.283], [-7.691, 9.72, 11.577], [0.301, 1.851, 11.601], [-0.132, 5.729, 11.607], [-8.006, 5.722, 11.607], [-3.692, 5.819, 11.622], [-9.137, 9.03, 13.468], [-4.021, 7.71, 13.464], [-0.534, 0.449, 13.492], [-1.848, 5.55, 13.48], [-6.093, 9.782, 13.488], [0.232, 3.451, 13.498], [-4.816, 4.738, 13.522], [-7.024, 6.819, 13.553], [-2.697, 2.515, 13.559], [-2.295, 7.264, 14.471], [-10.426, 7.681, 14.479], [1.988, 2.991, 14.482], [-3.146, 4.268, 14.538], [-5.274, 6.407, 14.546], [-7.417, 8.566, 14.557], [-0.966, 2.136, 14.59], [-0.116, 5.152, 14.616], [-8.238, 5.564, 14.624], [-7.836, 10.262, 15.909], [0.721, 1.704, 15.921], [-3.559, 5.987, 15.921], [-8.693, 7.266, 15.919], [-5.7, 8.128, 15.918], [1.575, 4.703, 15.931], [-6.568, 5.127, 15.93], [-1.413, 3.845, 15.923], [-4.415, 2.982, 15.93], [-9.124, 8.985, 17.073], [-6.134, 9.843, 17.083], [0.302, 3.412, 17.088], [-0.556, 0.417, 17.078], [-1.85, 5.564, 17.083], [-2.703, 2.562, 17.098], [-3.982, 7.694, 17.084], [-4.842, 4.701, 17.088], [-6.983, 6.842, 17.096], [-0.99, 2.13, 18.358], [2.01, 2.986, 18.356], [-3.13, 4.272, 18.356], [-0.134, 5.126, 18.366], [-5.273, 6.412, 18.358], [-2.275, 7.271, 18.361], [-7.41, 8.552, 18.352], [-8.273, 5.556, 18.365], [-10.409, 7.695, 18.353], [0.725, 1.701, 19.577], [-7.842, 10.265, 19.577], [-1.415, 3.844, 19.58], [1.58, 4.699, 19.58], [-3.559, 5.984, 19.583], [-4.417, 2.986, 19.583], [-5.698, 8.125, 19.582], [-6.557, 5.127, 19.584], [-8.697, 7.268, 19.579], [-2.703, 2.558, 20.806], [0.295, 3.413, 20.799], [-4.842, 4.699, 20.804], [-1.846, 5.559, 20.797], [-6.985, 6.837, 20.804], [-3.986, 7.696, 20.804], [-9.121, 8.981, 20.791], [-6.13, 9.836, 20.803], [-0.56, 0.417, 20.801], [-0.989, 2.128, 22.072], [2.001, 2.989, 22.076], [-3.131, 4.271, 22.064], [-0.128, 5.123, 22.077], [-5.274, 6.41, 22.085], [-2.28, 7.275, 22.077], [-7.408, 8.547, 22.069], [-8.267, 5.551, 22.081], [-10.413, 7.696, 22.061]]}}], "notes_on_the_results": {"notes": ["in cell 1 the two interfaces together are rich in the semiconductor's anions, as the search could choose among a face's endings and add atoms; a real contact with fewer to draw on could have another barrier", "the search could add or remove atoms at the chemical potentials given, as if from a reservoir, and the interface energy includes what that gained; had the two crystals been their only source, with pure elements left over, the same cells would give 1.72 J/m², or less if those elements reacted in turn"]}, "run_times": ["structure search with the learned potential PET-MAD, 6 runs (107 to 223 atoms): 573 to 1,273 s each on 16 vCPUs (AMD EPYC).", "r²SCAN relaxation in our DFT code (184 atoms): 271 s on 16 vCPUs (AMD EPYC).", "r²SCAN single point in our DFT code (184 atoms): 808 s on 16 vCPUs (AMD EPYC)."]}